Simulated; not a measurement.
{"formula": "ThRuIn", "space_group": "C2/m", "property": "optical response and colour of a metal", "method": {"name": "r²SCAN", "program": "dft", "known_error": "In our tests on 21 metals, its reflectance near 633 nm missed the measured one by 4 percentage points in the median, but by 19 to 28 in copper, TiN and AuAl₂, and in an earlier test by 38 in VN."}, "notes": ["The spectrum is that of independent particles, without local fields or spin–orbit coupling. The free electrons' damping isn't calculated, but taken as 0.1 eV. The transitions between bands are smeared by 0.1 eV, and their lifetimes, which would smooth peaks and dips, are left out.", "A reflectance is a flat surface's at normal incidence, and the colour is that of its mirror reflection in daylight. They and ε are means over polarisations. The film is free-standing and has that mean ε, and the sunlight is AM1.5G. The sphere is far smaller than the wavelength, and a value for a range is a mean over photon energy.", "The lowest plasmon is taken as the first energy at which ε₁ rises through zero with an ε₂ under 2, or under 5 if that zero is sharp. The strongest peak of energy loss can lie far higher. Over 8 eV ε₁ often grazes zero, so the plasmon can be many eV wide, and another zero could have counted. Its energy hasn't been tested against measurement."], "values": {"unscreened_plasma_energy_of_free_electrons_eV": 2.9, "least_unscreened_plasma_energy_over_polarisations_eV": 2.57, "polarisation_of_plasmon_and_onset": "in the direction in which the crystal conducts best", "lowest_plasmon_eV": 14.58, "interband_onset_eV": null, "reflectance_percent": {"450 nm": 47, "550 nm": 51, "633 nm": 52, "650 nm": 52}, "permittivity_at_633_nm": {"ε1": 2.0, "ε2": 21}, "interband_ε2": {"0.5 eV": 70, "0.75 eV": 44, "1 eV": 28, "1.25 eV": 30, "1.5 eV": 26, "2 eV": 21, "3 eV": 15, "5 eV": 11}, "colour_CIELAB": {"L*": 77, "a*": -1, "b*": 4, "C*": 4}, "sunlight_absorbed_by_an_opaque_piece_percent": 46, "daylight_through_a_10_nm_film_percent": 22, "width_of_hyperbolic_range_eV": 0.0, "absorption_of_a_small_sphere_in_water_um2_per_um3": {"400 to 700 nm": 13, "700 to 1350 nm": 5.5}, "mean_interband_ε2_from_800_to_2500_nm": 37}, "structure": {"cell": {"a": 11.604, "b": 4.846, "c": 5.089, "beta": 102.88}, "sites": [["Th", "4i", 0.1347, 0, 0.3138], ["Ru", "4i", 0.1952, 0, 0.8361], ["In", "4i", 0.4189, 0, 0.2041]], "relaxed_in": "r²SCAN", "starting_structure": "a calculated one from the Open Quantum Materials Database"}, "ground_state": {"method": "r²SCAN", "program": "dft", "energy_above_hull_meV_per_atom": 0, "magnetic_order": "none"}, "notes_on_the_results": {"notes": ["The free electrons' plasma energy is 2.90 eV (3.4 at 3° from c, 2.7 along b and 2.6 nearly perpendicular to the bc plane). The plasmon is given for light polarised in the direction in which the crystal conducts best. That polarisation's ε₁ first rises through zero at 0.71 eV, but with an ε₂ of 56 that is too damped to count as a plasmon. The lowest zero that is sharp, or has little loss, is the plasmon at 14.58 eV.", "For light polarised in the direction in which the crystal conducts best, the ε₂ of the transitions between bands is already over 1 at 0.3 eV, the lowest energy that is looked at, so no onset is given. A clear window, in which it stays under 1 just above the plasmon, is looked for only where the plasmon lies under 5 eV.", "At 633 nm, by axis, ε is −3.4 + 31i perpendicular to the ab plane, 1.9 + 15i along b and 7.4 + 17i along a. Depending on the polarisation, the reflectance runs from 45 to 63%, a contrast of 18 points.", "The absorption of a small sphere of it in water has no strong, clear peak between 0.5 and 5 eV, but rises to 50 μm² per μm³ by 5 eV. The sphere's plasmon needs ε₁ near −3.5 and a small ε₂.", "From 1.27 eV to 3.34 eV, ε₁ is negative for one polarisation and positive for another, and that is the widest of several such stretches. But to count as hyperbolic it has to be larger in size than ε₂ in both, and no such range is 0.05 eV wide. Within that stretch it comes nearest at 2.53 eV, where ε is −5.6 + 21i at 6° from c and 3.2 + 12i along b."]}, "run_times": {"this_property": ["r²SCAN single point with independent-particle optics (6 atoms, 420 k-points, 210-point k-mesh for the optics, 116 bands, k·p interpolation between the k-points): 2.6 min on 4 vCPUs (Intel Xeon)."]}}